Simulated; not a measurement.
{"material": "amorphous SiO₂/largely crystalline HfO₂ with an oxide layer of Tb", "family": "dipole layers between amorphous silica and largely crystalline hafnia", "design": {"dopant": "Tb", "codopant": null, "share": 50}, "added_cations_1e14_per_cm2": {"Tb": 7.26}, "method": "Learned potentials made this structure. NEP89 quenched the two films, and PET-MAD relaxed them, and then, with every mass set to 25 u, melted the middle of the stack at 5000 K, held it at 3200 K for 4.5 ps, cooled it to 1400 K in 9 ps and then to 100 K, and relaxed it. r²SCAN in our DFT code at 500 eV (PAW, Γ point, dipole correction) then relaxed it for up to 12 steps, towards 0.12 eV/Å. Atoms tagged 0 stayed where the potentials put them, and those tagged 2 moved as one body. The undoped stacks' and crystalline oxides' values were calculated beforehand in our DFT code, with the same PAW files. A threshold shift is the vacuum step of a blank, which is the same stack with a layer of HfO₂, less this stack's. The learned potential is poor for open 4f shells, so it melted Y in place of Tb, and only the DFT relaxation tells the two apart. There Tb is trivalent, with its 4f electrons held in the core, so their levels are left out of the gap.", "check_against_measurements": "This method missed its check: for six elements, differences between mean shifts were 0.32 V off, where 0.25 was allowed and predicting no change gives 0.44. That supports a large change's direction, and not its size. The other quantities are unchecked. No measured shift was compared for Tb.", "limits": "There is no silicon channel, gate metal or fixed charge, and the layer was put at the interface by hand. The potentials have no explicit long-range electrostatics. PET-MAD's energies favour large dipoles more than r²SCAN's do, so it probably exaggerates differences between layers. The slab's free faces can set its gap. The melt's height is fixed by an assumed volume for each oxide, which the added thickness mostly repeats.", "note": "This is one small glass. Its step scatters from glass to glass by 0.6 to 1.2 V, depending on the layer, so only the mean of many is a prediction. A state's shares are as our DFT code divides it among the atoms, and another division would give other shares.", "caution": "Some of these results are doubtful; see the notes after them.", "zero_of_the_shifts": "The blank only adds HfO₂ to HfO₂, which should shift nothing, yet its vacuum step lies 0.26 ± 0.05 V from that of the stack with no layer, for an unknown cause. So the zero of these shifts is unsure by about that much, and those from the blank were mostly more negative than the measured ones.", "threshold_shift_of_all_cells_V": {"mean": -0.387, "standard_error": 0.08, "cells": 128, "mean_from_the_stack_with_no_layer": -0.123}, "r2SCAN": {"vacuum_step_hafnia_less_silica_eV": -1.389, "slab_gap_eV": 3.85, "highest_filled_state_shares": {"Si": 0.01, "O": 0.94, "Hf": 0.02, "Tb": 0.04}, "lowest_empty_state_shares": {"Si": 0.02, "O": 0.46, "Hf": 0.37, "Tb": 0.16}, "threshold_shift_V": -0.586, "largest_force_left_eV_per_angstrom": 0.785, "dopants": {"Tb": {"effective_coordination_number": 5.25, "oxygen_bond_angstrom": 2.287, "share_of_its_oxygens_on_Si": 0.59, "share_of_its_oxygens_on_Hf": 0.48}}, "Si_O_Si_bridges": 40, "oxygens_on_one_Si": 16, "O_O_bonds": 0}, "structure_from_the_learned_potentials": {"cell_angstrom": [10.5, 10.5, 29.0], "elements": "Si Si O O O Si O Si Si O O Si O O Si O O O O O O Si O O Si Si Si Si O O O Si O O O O Si O Si O O O O O Si O O O Si O O Si O Si O O Si O O O Si O Si O O O O O Si O Si O O O O Hf O Hf O Hf O O Hf O Hf Hf O O Hf O O O Hf O Hf O Hf O O O Hf O Hf O Hf Hf O Hf O O O O O O O O O O O O Hf O O O O Hf Hf O O Hf O O O Hf Hf Hf O Hf O O Hf O O O Tb Tb O Tb O O Tb Tb O O O O O O Tb O Tb O O Tb", "tags": "01101100010001111011011010111101100111011111110010010011101000001100010021211111222212222112121221111122111221211121212122121212122221222111221111111111111111111111", "positions_angstrom": [[5.265, 9.789, 6.091], [7.426, 5.821, 9.161], [0.514, 6.1, 10.536], [4.364, 3.748, 6.496], [9.576, 8.23, 9.645], [0.881, 2.629, 15.183], [2.082, 4.79, 7.146], [4.171, 7.804, 8.104], [0.012, 1.104, 6.818], [3.522, 9.658, 11.836], [4.382, 6.175, 7.824], [0.307, 8.926, 5.826], [2.952, 1.602, 7.301], [9.393, 1.872, 12.687], [9.42, 7.976, 13.811], [7.361, 4.489, 18.398], [3.099, 3.873, 12.845], [5.263, 8.869, 7.468], [7.796, 8.086, 13.889], [9.888, 6.786, 14.738], [6.665, 4.502, 8.616], [3.188, 8.32, 10.995], [1.784, 2.929, 9.03], [0.81, 10.486, 5.93], [8.579, 2.647, 15.965], [8.231, 9.89, 6.063], [0.107, 7.612, 10.762], [5.633, 6.971, 11.478], [10.476, 3.701, 11.217], [1.517, 0.853, 12.028], [0.596, 0.721, 8.316], [6.832, 9.212, 13.114], [1.914, 1.396, 14.996], [3.448, 6.298, 5.455], [4.139, 8.991, 5.165], [3.966, 7.027, 11.578], [2.968, 0.637, 11.408], [4.793, 3.953, 10.558], [2.056, 1.378, 8.634], [1.532, 8.389, 10.883], [7.868, 10.269, 12.418], [10.132, 9.416, 14.204], [6.32, 6.731, 9.973], [5.524, 3.326, 13.172], [10.071, 4.835, 10.157], [6.975, 2.541, 10.587], [1.498, 8.148, 5.035], [10.365, 4.466, 8.623], [9.879, 3.419, 12.696], [6.758, 9.815, 5.404], [2.825, 8.132, 7.246], [5.994, 3.314, 9.587], [8.307, 6.558, 7.916], [2.994, 7.885, 5.638], [3.856, 8.373, 9.541], [2.832, 0.584, 9.773], [4.328, 3.341, 11.994], [8.932, 0.849, 6.455], [9.857, 7.963, 12.185], [9.318, 9.075, 5.137], [3.603, 5.219, 6.716], [0.397, 2.699, 6.707], [4.455, 2.186, 7.102], [5.073, 0.924, 6.265], [4.14, 1.692, 11.797], [8.551, 5.369, 10.248], [5.297, 2.321, 8.501], [10.45, 8.149, 7.245], [1.056, 3.74, 7.816], [6.106, 8.468, 11.883], [9.045, 8.014, 8.074], [8.076, 9.159, 7.496], [2.129, 5.701, 23.905], [2.116, 9.884, 20.07], [9.125, 5.701, 23.902], [9.086, 8.525, 18.722], [5.314, 8.136, 16.49], [3.907, 5.943, 19.876], [2.526, 6.301, 15.752], [7.368, 0.656, 19.865], [9.118, 2.891, 23.961], [2.124, 0.45, 23.911], [0.376, 1.742, 23.539], [0.38, 0.489, 21.956], [9.163, 3.488, 18.563], [9.131, 9.58, 22.442], [9.13, 0.452, 23.913], [0.375, 3.215, 22.153], [3.877, 6.99, 23.537], [0.395, 2.223, 18.272], [7.481, 7.323, 18.274], [5.626, 8.14, 23.964], [7.292, 5.876, 19.832], [5.622, 0.45, 23.898], [2.115, 8.637, 18.467], [7.385, 0.483, 21.955], [2.128, 4.328, 22.434], [3.813, 4.871, 18.086], [7.937, 2.134, 17.374], [2.081, 1.887, 20.11], [4.216, 6.37, 16.576], [5.631, 7.143, 19.987], [9.122, 4.326, 22.436], [7.363, 5.737, 21.955], [0.397, 6.071, 19.894], [3.946, 0.836, 19.748], [9.991, 1.791, 15.628], [5.62, 4.33, 22.438], [2.129, 2.893, 23.962], [9.168, 7.127, 20.136], [2.127, 8.143, 23.963], [3.803, 7.421, 18.34], [0.188, 9.965, 18.146], [7.44, 9.844, 18.321], [7.381, 8.461, 22.152], [9.01, 1.876, 19.896], [5.622, 5.698, 23.916], [9.188, 9.824, 20.302], [3.865, 0.481, 21.95], [9.155, 4.604, 20.296], [5.628, 9.572, 22.434], [5.619, 2.891, 23.962], [2.068, 7.158, 20.013], [3.878, 8.457, 22.144], [5.812, 1.822, 19.528], [3.872, 1.741, 23.531], [2.078, 3.344, 18.604], [3.874, 3.205, 22.137], [5.548, 4.674, 20.327], [7.376, 6.99, 23.539], [0.38, 8.461, 22.142], [0.381, 5.738, 21.95], [7.369, 3.211, 22.143], [0.354, 0.803, 19.786], [0.38, 6.994, 23.533], [2.128, 9.579, 22.436], [3.881, 5.734, 21.953], [5.737, 8.561, 18.534], [3.658, 2.22, 18.256], [2.169, 4.593, 20.259], [7.372, 1.744, 23.533], [9.132, 8.141, 23.965], [4.876, 1.826, 15.96], [5.662, 9.853, 20.313], [10.127, 10.448, 12.173], [3.788, 3.322, 14.831], [0.453, 3.59, 13.945], [7.14, 1.851, 12.628], [4.194, 10.022, 18.219], [8.597, 4.322, 12.941], [0.493, 5.683, 16.209], [0.642, 10.3, 15.936], [0.389, 4.788, 18.331], [7.526, 2.696, 14.79], [0.322, 7.43, 18.044], [6.098, 5.943, 12.579], [1.685, 3.626, 16.205], [5.844, 10.016, 14.097], [4.455, 10.191, 15.829], [2.381, 9.265, 16.498], [6.957, 4.92, 14.124], [5.26, 4.828, 15.757], [9.237, 4.094, 16.386], [5.626, 3.124, 17.69]]}, "structure_after_r2SCAN": {"cell_angstrom": [10.5, 10.5, 29.0], "elements": "Si Si O O O Si O Si Si O O Si O O Si O O O O O O Si O O Si Si Si Si O O O Si O O O O Si O Si O O O O O Si O O O Si O O Si O Si O O Si O O O Si O Si O O O O O Si O Si O O O O Hf O Hf O Hf O O Hf O Hf Hf O O Hf O O O Hf O Hf O Hf O O O Hf O Hf O Hf Hf O Hf O O O O O O O O O O O O Hf O O O O Hf Hf O O Hf O O O Hf Hf Hf O Hf O O Hf O O O Tb Tb O Tb O O Tb Tb O O O O O O Tb O Tb O O Tb", "tags": "01101100010001111011011010111101100111011111110010010011101000001100010021211111222212222112121221111122111221211121212122121212122221222111221111111111111111111111", "positions_angstrom": [[5.265, 9.789, 6.091], [7.424, 5.824, 9.145], [0.554, 6.142, 10.432], [4.364, 3.748, 6.496], [9.572, 8.291, 9.628], [1.047, 2.336, 15.117], [2.082, 4.79, 7.146], [4.171, 7.804, 8.104], [0.012, 1.104, 6.818], [3.473, 9.691, 11.858], [4.382, 6.175, 7.824], [0.307, 8.926, 5.826], [2.952, 1.602, 7.301], [9.176, 2.054, 12.528], [9.48, 8.286, 13.648], [7.535, 4.702, 18.091], [3.117, 4.071, 12.67], [5.263, 8.869, 7.468], [7.846, 8.193, 13.746], [10.237, 7.552, 14.901], [6.665, 4.502, 8.616], [3.196, 8.358, 10.967], [1.776, 2.922, 9.033], [0.81, 10.486, 5.93], [8.71, 2.594, 15.767], [8.231, 9.89, 6.063], [0.144, 7.646, 10.695], [5.606, 6.974, 11.378], [10.482, 3.747, 11.19], [1.49, 0.962, 11.947], [0.596, 0.721, 8.316], [6.855, 9.262, 12.94], [2.032, 1.044, 15.056], [3.448, 6.298, 5.455], [4.139, 8.991, 5.165], [3.938, 7.026, 11.535], [2.956, 0.681, 11.399], [4.764, 3.994, 10.458], [2.056, 1.378, 8.634], [1.56, 8.431, 10.771], [7.833, 10.22, 12.046], [9.996, 9.845, 13.724], [6.313, 6.79, 9.88], [5.533, 3.455, 13.065], [10.076, 4.884, 10.14], [6.924, 2.56, 10.622], [1.498, 8.148, 5.035], [10.365, 4.466, 8.623], [9.978, 3.481, 12.708], [6.758, 9.815, 5.404], [2.825, 8.132, 7.246], [5.994, 3.32, 9.571], [8.307, 6.558, 7.916], [2.994, 7.885, 5.638], [3.91, 8.429, 9.534], [2.862, 0.599, 9.763], [4.329, 3.413, 11.905], [8.932, 0.849, 6.455], [9.916, 7.914, 12.112], [9.318, 9.075, 5.137], [3.603, 5.219, 6.716], [0.397, 2.699, 6.707], [4.455, 2.186, 7.102], [5.073, 0.924, 6.265], [4.132, 1.746, 11.805], [8.542, 5.391, 10.258], [5.297, 2.321, 8.501], [10.45, 8.149, 7.245], [1.056, 3.74, 7.816], [5.978, 8.471, 11.86], [9.045, 8.014, 8.074], [8.076, 9.159, 7.496], [2.249, 5.894, 23.609], [2.235, 10.062, 19.875], [9.245, 5.894, 23.606], [9.207, 8.677, 18.47], [5.355, 8.425, 16.191], [4.041, 6.092, 19.572], [2.702, 6.0, 15.334], [7.488, 0.851, 19.553], [9.238, 3.084, 23.665], [2.244, 0.643, 23.615], [0.496, 1.935, 23.243], [0.5, 0.682, 21.66], [9.283, 3.634, 18.317], [9.252, 9.773, 22.146], [9.25, 0.645, 23.617], [0.495, 3.408, 21.857], [3.997, 7.183, 23.241], [0.486, 2.395, 18.072], [7.592, 7.51, 17.977], [5.747, 8.333, 23.668], [7.419, 6.074, 19.528], [5.742, 0.643, 23.602], [2.258, 8.785, 18.287], [7.505, 0.676, 21.659], [2.248, 4.521, 22.138], [3.882, 5.052, 17.756], [8.013, 2.242, 17.2], [2.195, 2.06, 19.862], [4.257, 6.676, 16.252], [5.756, 7.319, 19.673], [9.242, 4.519, 22.14], [7.483, 5.93, 21.659], [0.522, 6.243, 19.579], [4.049, 1.012, 19.491], [10.081, 1.633, 15.527], [5.74, 4.523, 22.142], [2.249, 3.086, 23.666], [9.26, 7.296, 19.877], [2.247, 8.336, 23.667], [3.942, 7.57, 18.077], [0.385, 10.112, 17.895], [7.559, 10.014, 18.035], [7.502, 8.654, 21.856], [9.119, 2.06, 19.671], [5.742, 5.891, 23.62], [9.304, 10.003, 20.01], [3.985, 0.674, 21.654], [9.316, 4.789, 20.001], [5.748, 9.765, 22.138], [5.74, 3.084, 23.666], [2.218, 7.326, 19.764], [3.998, 8.65, 21.848], [5.925, 1.999, 19.266], [3.992, 1.934, 23.235], [2.188, 3.484, 18.34], [3.994, 3.398, 21.841], [5.671, 4.834, 19.999], [7.496, 7.183, 23.243], [0.5, 8.654, 21.846], [0.501, 5.931, 21.654], [7.49, 3.404, 21.847], [0.473, 0.964, 19.523], [0.5, 7.187, 23.237], [2.249, 9.772, 22.14], [4.001, 5.927, 21.657], [5.856, 8.756, 18.217], [3.79, 2.402, 18.043], [2.27, 4.779, 19.963], [7.493, 1.937, 23.237], [9.252, 8.333, 23.669], [4.867, 2.169, 15.694], [5.753, 10.031, 19.989], [9.992, 10.726, 11.726], [3.756, 3.869, 14.702], [0.726, 3.214, 13.793], [6.894, 1.675, 12.659], [4.151, 10.194, 17.932], [9.193, 4.772, 13.281], [0.551, 5.603, 15.803], [0.659, 9.905, 15.641], [0.516, 4.966, 17.981], [7.632, 2.706, 14.6], [0.449, 7.6, 17.881], [6.192, 5.928, 12.389], [1.802, 3.468, 16.036], [5.982, 10.273, 13.87], [4.319, 10.546, 15.575], [2.493, 8.973, 16.211], [7.071, 4.902, 13.953], [5.462, 5.21, 15.575], [9.393, 4.057, 16.097], [5.708, 3.375, 17.461]]}, "notes_on_the_results": {"known_limit": "Where our DFT code holds a lanthanide's 4f shell in the core, it uses pslibrary's PAW files with an added f projector. That projector was set by agreement with VASP, so a repeat in VASP isn't wholly independent. "}, "run_times": ["melt and quench of 2 cells with the learned potential PET-MAD, 64 runs (164 atoms): 2,140 to 5,360 s each on 4 vCPUs (AMD EPYC, Intel Xeon).", "r²SCAN relaxation in our DFT code, 128 runs (164 atoms): 125 to 1,209 s each on 16 vCPUs (AMD EPYC, Intel Xeon).", "HSE06 single point in our DFT code, 4 runs (164 atoms): 485 to 1,834 s each on 16 vCPUs (AMD EPYC, Intel Xeon)."]}